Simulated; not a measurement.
{"formula": "C3H12N12O3", "space_group": "P-1", "property": "spin–orbit splittings at the band edges", "method": {"name": "r²SCAN with spin–orbit coupling", "program": "dft", "known_error": "In our tests on 11 semiconductors with no atom heavier than tellurium, r²SCAN's split-off energies were typically 5% under the measured ones (in Carrier and Wei, arXiv:cond-mat/0403409), while its gaps are usually too narrow, and its spin splittings have had only one test against measurement (Sakano et al., arXiv:1205.3005)."}, "notes": ["The bands, and so the gap, were made self-consistent with spin–orbit coupling, with no atom moved.", "The crystal has an inversion, which with time reversal keeps every level twofold, so no band's spins are split.", "Coordinates of k are in the reciprocal axes of the conventional cell.", "The remaining notes are on the crystal's structure and ground state.", "In a crystal of molecules, the gap in r²SCAN+rVV10 was typically 35 to 45% narrower than by G₀W₀ in our tests."], "values": {"r²SCAN_gap_without_the_coupling_eV": 3.53, "r²SCAN_gap_with_the_coupling_eV": 3.52, "valence_top_at": "near k = (0.12, 0.04, −0.46)", "conduction_bottom_at": "Γ", "valence_spin_splitting_meV": 0, "valence_spin_splitting_coefficient_α_eV_Å": 0, "conduction_spin_splitting_meV": 0, "conduction_spin_splitting_coefficient_α_eV_Å": 0}, "structure": {"cell": {"a": 6.704, "b": 7.78, "c": 10.462, "alpha": 105.24, "beta": 97.61, "gamma": 98.4}, "sites": [["C", "2i", 0.0285, -0.0048, 0.1814], ["C", "2i", 0.263, 0.1207, 0.5192], ["C", "2i", 0.2618, 0.5313, 0.66], ["H", "2i", 0.0663, 0.2437, 0.7804], ["H", "2i", 0.1788, 0.8657, 0.8769], ["H", "2i", 0.1749, -0.0124, 0.5095], ["H", "2i", 0.1897, 0.3803, 0.2177], ["H", "2i", 0.2091, 0.285, 0.0592], ["H", "2i", 0.2673, 0.7104, 0.162], ["H", "2i", 0.2789, 0.7766, 0.328], ["H", "2i", 0.3312, 0.1053, 0.2008], ["H", "2i", 0.3583, 0.1753, 0.6185], ["H", "2i", 0.3522, 0.1161, 0.4392], ["H", "2i", 0.3879, 0.0004, 0.7572], ["H", "2i", 0.4334, 0.1457, 0.9095], ["O", "2i", 0.1096, 0.2328, 0.5064], ["O", "2i", 0.2691, 0.5213, 0.9844], ["O", "2i", 0.4093, 0.7354, 0.9075], ["N", "2i", 0.0584, 0.853, 0.2246], ["N", "2i", 0.1618, 0.9837, 0.8566], ["N", "2i", 0.1379, 0.2696, 0.1364], ["N", "2i", 0.1845, 0.1173, 0.1726], ["N", "2i", 0.2007, 0.4086, 0.5359], ["N", "2i", 0.229, 0.4703, 0.7667], ["N", "2i", 0.2342, 0.4869, 0.4397], ["N", "2i", 0.2572, 0.8153, 0.2422], ["N", "2i", 0.3056, 0.5799, 0.8885], ["N", "2i", 0.326, 0.0875, 0.8245], ["N", "2i", 0.314, 0.6544, 0.5024], ["N", "2i", 0.3358, 0.6886, 0.6381]], "relaxed_in": "r²SCAN+rVV10", "starting_structure": "a measured one from the Crystallography Open Database"}, "ground_state": {"method": "r²SCAN+rVV10", "program": "dft", "energy_above_hull_meV_per_atom": 450, "magnetic_order": "none"}, "notes_on_the_results": {"notes": ["Without the coupling, neither edge is a threefold level that lies clear of the other bands, so no split-off energy is given.", "The remaining notes are on the crystal's structure and ground state.", "Its volume ends 7% smaller than in the measured structure from which it began. The calculation leaves out thermal and zero-point expansion.", "Another structure of this formula, a measured one (COD 7051677) in space group P-1 too, made of separate CH₆ON₃, C₂N₁₀ and H₂O groups, lies 233 meV per atom below the crystal."]}, "run_times": {"this_property": ["r²SCAN single point, 2 runs (60 atoms): 5 s (24 k-points) and 11 s (84 k-points) on 16 vCPUs (AMD EPYC).", "r²SCAN single point with band energies, 2 runs (60 atoms, 24 k-points): 32 s (bands at 107 k-points) and 54 s (bands at 75 k-points) on 16 vCPUs (Intel Xeon).", "r²SCAN+SOC single point with band energies (60 atoms, 24 k-points, with a search for the band edges over many further k-points): 24 s on 16 vCPUs (AMD EPYC).", "Together these used 34 vCPU-minutes."]}}